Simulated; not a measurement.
{"formula": "PbZrO3", "space_group": "Pbam", "property": "point defect", "of": {"defect": "Tl on Pb's site", "site": ["Pb", "4h", 0.1936, 0.1243, 0.5]}, "method": {"name": "r²SCAN supercell at one k-point, searched from several starting structures in PBEsol, corrected for its size, and set against HSE06's band edges, with the energies of the states that are stable or nearly so from a larger supercell of 160 atoms", "program": "VASP 6.6.1, with our DFT code for the band edges and the permittivity, and pydefect 0.10.1 for the correction", "known_error": "Twenty-four acceptors' levels were 0.26 eV from measured ones on average, and mostly too deep; formation energies were 0.5 eV off for Schottky and Frenkel pairs, nearly all in halides, and a like calculation of neutral oxygen vacancies was 0.8 eV off; those tests had no larger supercell, with which 21 acceptors' error fell from 0.22 to 0.16 eV."}, "notes": ["Spin–orbit coupling is left out, and could move a level in the 6p shell of Tl by half an eV or more, though hardly one in its 6s shell.", "Only the nearest neighbours are listed, so longer bonds may be left out. An element's sites are numbered in the order in which the structure lists them. In such a compound of Pb, HSE06's gap may be too wide as well as too narrow, and the levels' depths err with it. The edges' error also passes into the formation energies of charged states, and of those with a shallow or localised carrier.", "The remaining notes are on the crystal's structure and ground state.", "The gap in r²SCAN is typically 20 to 30% too narrow, by our tests.", "With spin–orbit coupling a gap in r²SCAN is usually too narrow, so it needn't be nearer the real one than the gap without."], "caution": "Some of these results are doubtful; see the notes after them.", "values": {"host_band_gap_eV": 3.86, "stable_charges": [1, -1], "transition_levels": [{"charges": "+1/-1", "above_valence_band_eV": 0.99, "below_conduction_band_eV": 2.86}], "formation_energy_with_fermi_level_at_valence_band_top_eV": {"+1": -0.31, "-1": 1.68}, "formation_energy_with_fermi_level_in_mid_gap_eV": -0.25, "growth_for_these_energies": {"favours_the_defect": "most", "chemical_potentials_from_elements_at_0_K_eV": {"Tl": -0.45, "Pb": -1.4}, "in_equilibrium_with": ["the phases into which the crystal would decompose, in its place", "O₂ gas at 1000 K and 1 bar", "solid PbO from the Materials Project", "solid Tl₄O₃ from the Materials Project"]}}, "structure": {"cell": {"a": 5.917, "b": 11.825, "c": 8.221}, "sites": [["Pb", "4g", 0.2027, 0.1302, 0], ["Pb", "4h", 0.1936, 0.1243, 0.5], ["Zr", "8i", 0.2397, 0.3762, 0.2504], ["O", "4e", 0, 0, 0.2964], ["O", "4f", 0, 0.5, 0.269], ["O", "4g", 0.1987, 0.9031, 0], ["O", "4h", 0.2233, 0.8444, 0.5], ["O", "8i", 0.0328, 0.2383, 0.2205]], "relaxed_in": "r²SCAN", "starting_structure": "a measured one from the Crystallography Open Database"}, "ground_state": {"method": "r²SCAN", "program": "our DFT code", "energy_above_hull_meV_per_atom": 34, "magnetic_order": "none"}, "notes_on_the_results": {"notes": ["Charges from +1 to −1 were calculated, in a supercell of 80 atoms whose images lie 10.1 Å apart. There, at one mean-value k-point, away from Γ, VASP relaxed 24 defect structures with PBEsol, and then, with r²SCAN, the best at each charge that the defect held. A relaxation stops, often at its first step in the second functional, once it is predicted to gain under 4 meV more in the first or 8 meV in the second, and that gain is counted. One that runs out of steps may have up to 50 meV left. The size correction (after Kumagai and Oba) uses a static permittivity of 45 to 153 by axis. Each of two sites of Pb had its own search through the charges. The numbers here are for the site Pb2, on which the defect costs least in r²SCAN, to within 0.05 eV, at a charge of +1.", "Aligned by the mean electrostatic potential, HSE06's valence-band top lies 0.44 eV below r²SCAN's, and its conduction-band bottom 0.14 eV above r²SCAN's, whose gap is 3.27 eV with the supercell's settings. These values leave out spin–orbit coupling, which narrows the ground state's gap by 0.29 eV. Unless it is said below, a deep level stays put while those edges move, so its depth changes by that edge's shift.", "With r²SCAN, VASP also relaxed the states that are stable or nearly so in a larger supercell, of 160 atoms whose images lie 14.4 Å apart, and corrected them likewise. That changed their energies by +0.03 eV at +1, +0.02 eV at 0, +0.02 eV at 0 with the hole trapped and 0.00 eV at −1. The results include those changes, while the structures, the relaxation that follows a capture and any other state's energy are the first cell's. Counting from the valence-band top, the first cell alone gave (+1/−1) at 1.01 eV.", "The level (+1/−1) takes more than one electron at once (negative U), and there the charge 0 lies 0.14 eV higher with its hole self-trapped (and its self-interaction taken out).", "At a charge of −1, it has 12 O at 2.75 to 3.28 Å, where Pb had 11 O at 2.49 to 3.46 Å, and lies 0.3 Å off the site. At a charge of +1, it has 6 O at 2.17 to 2.85 Å, where Pb had 8 O at 2.49 to 3.01 Å (of which 2 O are now 3.23 to 3.38 Å away), and lies 0.3 Å off the site.", "These energies put the crystal 34 meV per atom above its competing phases of other formulas, so it is taken as level with them, which narrows the chemical potentials' range or fixes them.", "The following capture's numbers are only for information, and aren't settled, since one of its two states is never stable. At a charge of 0 the defect can capture an electron from the conduction-band bottom, which frees 3.01 eV. The atoms then move, by 4.7 amu^½ Å in mass-weighted distance, and give 1.08 eV to phonons, so the emission peaks at 1.92 eV. Of that relaxation, 0.31 eV is the correction for the cell's size, mostly for the ions' polarisation beyond it. The motion and its forces are only those within the cell. By the forces that set off that motion, the phonons' mean energy is 44 meV, and so the Huang–Rhys factor is 24. That makes the band 0.52 eV wide at half its height in the cold, and 0.62 eV at 300 K. The two states' parabolas cross 0.86 eV up, which is the classical barrier to capture without light. Any error in HSE06's gap passes into these energies. This capture is at the level (0/−1), 0.85 eV above the valence-band top and 3.01 eV below the conduction-band bottom. That isn't among the levels above, since the state at a charge of 0 misses being stable by 0.14 eV where it comes nearest. In that state the hole traps itself. 44% of its orbital is on one Tl, with 33% in all on three O nearby. The Tl's 6 bonds to O, of 2.75 to 2.94 Å, change by between −0.35 and +0.11 Å. The Tl moves 0.30 Å relative to those neighbours.", "The levels on the other site are only for information, and are from r²SCAN's energies in the first supercell, counted from HSE06's valence-band top. On Pb1 it costs 0.04 eV more in mid-gap, and has (+1/−1) at 0.99 eV.", "With the Fermi level at the valence-band top, the formation energy is 0.83 eV at a charge of 0. By these runs that charge is never stable.", "O₂ is taken as no richer than at 1000 K and 1 bar, and all else is at 0 K. With the Fermi level less than 0.31 eV above the valence-band top, or less than 2.18 eV below the conduction-band bottom, its energy is below zero, so it would form until it had pushed the Fermi level back.", "The remaining notes are on the crystal's structure and ground state.", "The ground state's band edges weren't searched for again with spin–orbit coupling, so its gap with that may be too wide."]}, "run_times": {"this_property": ["Our DFT code, r²SCAN single point (40 atoms, 16 k-points): 17 s on 4 vCPUs (AMD EPYC).", "Our DFT code, HSE06 single point with band energies (40 atoms, 18 k-points, bands at 5 k-points): 3.3 min on 32 vCPUs (AMD EPYC).", "Our DFT code, r²SCAN single point with band energies (40 atoms, 32 k-points, bands at 4 k-points): 9 s on 16 vCPUs (AMD EPYC).", "Our DFT code, r²SCAN DFPT Γ-point phonons, permittivity and Born charges with their ground state (40 atoms, 16 k-points, further k-points of its own for the field's response): 2.6 min on 16 vCPUs (AMD EPYC).", "Our DFT code, r²SCAN DFPT Γ-point phonons with their ground state (40 atoms, 72 k-points): 5.9 min on 16 vCPUs (AMD EPYC).", "pydefect, finite-size charge corrections, 39 runs: 2 to 7 s each on 4 vCPUs (AMD EPYC), summing to 2.0 min.", "Its runs, timed or not, include those on the perfect crystal, and any on an element, but not those behind its hull of competing phases."]}}